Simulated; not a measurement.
{"formula": "LiBa5Nb4O15", "space_group": "R-3m", "property": "Bader charges", "method": {"name": "r²SCAN, with Bader's analysis of the density", "program": "our DFT code", "known_error": "In our tests on over 100 crystals, our DFT code's and VASP's mean charges of an element differed by 0.01 e in the median, and by about 0.3 e at most, in perchlorates, where our DFT code's match a calculation with all the electrons."}, "notes": ["Sites are numbered by element in the order of the structure's list, and are given only where an element's atoms differ by 0.05 e or more.", "A Bader charge is not an oxidation state: in a salt it's usually smaller, and in an alloy it also counts how the atoms share the space.", "Our own script averages the atoms' charges, and gives any maximum of the density on a bond between two like atoms of a non-metal or metalloid to those atoms.", "Electrons between the atoms, as in an electride, count as an atom's unless the density has a maximum there.", "The remaining notes are on the crystal's structure and ground state.", "Without a U, r²SCAN can turn an insulating oxide or halide with moments into a metal.", "r²SCAN can give a metal moments that are too large, or that the real one lacks, and can choose the wrong order."], "caution": "The crystal's structure or ground state is in some doubt; see the notes after the results.", "values": {"mean_charges_e": {"Li": 0.91, "Ba": 1.59, "Nb": 2.71, "O": -1.32}, "charges_of_unlike_sites_e": {"Nb1": 2.68, "Nb2": 2.74, "O1": -1.33, "O2": -1.29, "O3": -1.34}, "mean_basin_volumes_Å3": {"Li": 3.2, "Ba": 21.7, "Nb": 9.2, "O": 13.3}}, "structure": {"cell": {"a": 5.805, "c": 35.759}, "sites": [["Li", "3a", 0, 0, 0], ["Ba", "3b", 0, 0, 0.5], ["Ba", "6c", 0, 0, 0.0967], ["Ba", "6c", 0, 0, 0.3022], ["Nb", "6c", 0, 0, 0.1997], ["Nb", "6c", 0, 0, 0.3978], ["O", "9d", 0.5, 0, 0.5], ["O", "18h", 0.1595, 0.8405, 0.6298], ["O", "18h", 0.165, 0.835, 0.2311]], "relaxed_in": "r²SCAN", "starting_structure": "a measured one from the Crystallography Open Database"}, "ground_state": {"method": "r²SCAN", "program": "our DFT code", "energy_above_hull_meV_per_atom": 2, "magnetic_order": "ferromagnetic", "kind_of_order_is_decided_in_this_method": false}, "notes_on_the_results": {"notes": ["The remaining notes are on the crystal's structure and ground state.", "The magnetic order is undecided, since the lowest states are too close to rank with confidence.", "The Nb ions lie on a symmetry axis and, by a rough count from the net moment, may have their d level partly filled, and no run started from a Jahn–Teller distortion that alternates from ion to ion. So r²SCAN could have missed a gap that needs such a distortion, or an order of the orbitals or charges.", "The ground state's Fermi level lies about 0.4 eV above a gap of about 2.7 eV, with 1 electron between them for every 25 atoms. A functional without exact exchange, or a high symmetry, can spread out a carrier that the real crystal traps."]}, "run_times": {"this_property": ["Our DFT code, r²SCAN single point with Bader charges (25 atoms, 338 k-points, spin-polarised): 60 s on 16 vCPUs (AMD EPYC)."]}}